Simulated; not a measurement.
{"formula": "ZnCo4Se8", "space_group": "F-43m", "property": "electric field gradients and quadrupole couplings", "method": {"name": "r²SCAN", "program": "dft", "known_error": "In our tests on 74 crystals, 83 quadrupole couplings of various elements lay typically 10% from the measured ones, and within 25% four times in five, though small ones can be far off."}, "notes": ["The gradients are for atoms at rest. Vzz is the tensor's principal value of largest size. A coupling is the size of eQVzz/h, for the isotope's tabulated quadrupole moment Q (Stone, IAEA, INDC(NDS)-0833, 2021). A site's number counts its element's sites in the structure's order."], "caution": "Some of these results are doubtful; see the notes after them.", "structure": {"cell": {"a": 9.989}, "sites": [["Zn", "4a", 0, 0, 0], ["Co", "16e", 0.3779, 0.3779, 0.3779], ["Se", "16e", 0.1386, 0.1386, 0.1386], ["Se", "16e", 0.6131, 0.6131, 0.6131]], "relaxed_in": "r²SCAN", "starting_structure": "a guess, made by putting other elements into a known structure and scaling its cell"}, "values": {"sites": {"Zn": {"Vzz_1e21_V_per_m2": 0.0}, "Co": {"Vzz_1e21_V_per_m2": -1.28, "asymmetry": 0.0, "Vzz_axis": "along ⟨111⟩", "isotope": "59Co", "quadrupole_coupling_size_MHz": 13.0, "highest_NQR_line_MHz": 2.78}, "Se1": {"Vzz_1e21_V_per_m2": 3.95, "asymmetry": 0.0}, "Se2": {"Vzz_1e21_V_per_m2": -3.27, "asymmetry": 0.0}}}, "ground_state": {"method": "r²SCAN", "program": "dft", "energy_above_hull_meV_per_atom": 49, "magnetic_order": "none"}, "notes_on_the_results": {"notes": ["Among the atoms of Co, Vzz lies along 4 different directions.", "By Löwdin's projections, Co's d orbitals hold 7.82 electrons, and dxy + dx²−y² − (dxz + dyz)/2 − dz² is −0.01, with z along the axis of Vzz. These counts move charge from anions to cations, so they compare only between sites with like neighbours, and to about 0.03 electron. A positive imbalance makes Vzz more positive, but uneven p orbitals, which aren't counted, often outweigh it.", "At Se1 and Se2, a coarser mesh of k-points may change the gradient by up to a quarter, or by 0.04 × 10²¹ V/m² where it is small."]}, "run_times": {"this_property": ["r²SCAN single point with electric field gradients, 2 runs (13 atoms): 36 s (7×7×7 k-mesh) and 51 s (9×9×9 k-mesh) on 4 vCPUs (Intel Xeon).", "r²SCAN single point (13 atoms, 7×7×7 k-mesh): 41 s on 4 vCPUs (Intel Xeon).", "Together these used 8.5 vCPU-minutes."]}}